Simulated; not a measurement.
{"formula": "YInF6", "space_group": "Fm-3m", "property": "point defect", "of": {"defect": "Mg on In's site"}, "method": {"name": "HSE06 supercell at one k-point, with the atoms held where r²SCAN left them after a search in PBEsol, and corrected for its size", "program": "VASP 6.6.1, with our DFT code for the band gap and the permittivities, and pydefect 0.10.1 for the correction", "known_error": "Only two deep acceptors' levels were checked, which were 0.06 and 0.13 eV deeper than measured; it binds localised holes less deeply than our study in r²SCAN, by up to 2 eV in the widest gaps."}, "notes": ["Only the nearest neighbours are listed, so longer bonds may be left out.", "The remaining notes are on the crystal's structure and ground state.", "The gap of a halide in r²SCAN is typically 25 to 35% too narrow, by our tests."], "caution": "Some of these results are doubtful; see the notes after them.", "structure": {"cell": {"a": 8.488}, "sites": [["Y", "4a", 0, 0, 0], ["In", "4b", 0.5, 0.5, 0.5], ["F", "24e", 0.2558, 0, 0]], "relaxed_in": "r²SCAN", "starting_structure": "a calculated one from the Alexandria database"}, "values": {"host_band_gap_eV": 8.29, "stable_charges": [0, -1], "further_charges_may_be_stable": true, "transition_levels": [{"charges": "0/-1", "above_valence_band_eV": 1.26, "below_conduction_band_eV": 7.04}]}, "ground_state": {"method": "r²SCAN", "program": "our DFT code", "energy_above_hull_meV_per_atom": 53, "magnetic_order": "none"}, "notes_on_the_results": {"notes": ["Charges from +3 to −1 were calculated, in a supercell of 48 atoms whose images lie 10.4 Å apart. There, at one mean-value k-point, away from Γ, VASP relaxed 18 defect structures with PBEsol, and then, with r²SCAN, the best at each charge that the defect held. A relaxation stops, often at its first step in the second functional, once it is predicted to gain under 4 meV more in the first or 8 meV in the second, and that gain is counted. One that runs out of steps may have up to 50 meV left. The size correction (after Kumagai and Oba) uses a static permittivity of 5.5.", "VASP then ran HSE06 on two of the defect's structures and on the perfect cell, with the atoms held. Those are the states that were stable in r²SCAN or might become so, and the hybrid hasn't tested any other charge. The valence-band top is the perfect cell's highest level, moved by r²SCAN's step from its k-point to the true top, and the gap of 8.3 eV is HSE06's by our DFT code.", "As the Fermi level rises through the gap, the defect's charge goes from 0 to −1. (0/−1) lies 1.26 eV above the valence-band top and 7.04 eV below the conduction-band bottom. No positive state was found to be stable in the gap (but no starting structure put a second hole into the first one's distortion).", "Counting from the valence-band top, the study from r²SCAN's energies, in the same gap, has (0/−1) at 3.17 eV. That study's energy at a charge of 0 isn't plain r²SCAN's, whose self-interaction tends to spread a carrier. The trapped hole's energy is taken from its orbital, as calculated in the same structure without that carrier.", "At a charge of −1, it has 6 F at 1.99 to 2.02 Å, where In had 6 F at 2.07 Å. At a charge of 0, with one unpaired electron and 74% of the atoms' spin on one F, it has 6 F at 1.88 to 2.10 Å, where In had 6 F at 2.07 Å.", "With self-interaction taken out, the study in r²SCAN traps a hole 3.17 eV from the valence-band top, at a charge of 0. Methods can differ by half an eV or more on such a carrier, even on one structure.", "HSE06 often makes so wide a gap too narrow, by a few tenths of an eV or, in the widest, by over 2 eV, so levels may lie further from one edge or both than is given, and one just inside the true gap may be missed."]}, "run_times": {"this_property": ["Our DFT code, r²SCAN single point (8 atoms, 4×4×4 k-mesh): 7 s on 4 vCPUs (Intel Xeon).", "Our DFT code, HSE06 single point (8 atoms, 3×3×3 k-mesh): 4 s on 16 vCPUs (AMD EPYC).", "Our DFT code, r²SCAN single point with band energies (8 atoms, 5×5×5 k-mesh, bands at 4 k-points): 8 s on 4 vCPUs (Intel Xeon).", "Our DFT code, r²SCAN DFPT Γ-point phonons, permittivity and Born charges with their ground state (8 atoms, 4×4×4 k-mesh, further k-points of its own for the field's response): 26 s on 4 vCPUs (AMD EPYC).", "pydefect, finite-size charge corrections, 29 runs: 1 to 3 s each on 4 vCPUs, summing to 56 s.", "Its runs, timed or not, include those on the perfect crystal, and the semilocal search for the defect's structures."]}}